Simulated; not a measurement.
{"formula": "SrCuScSe3", "space_group": "P2_1/m", "property": "point defect", "of": {"defect": "N on Se's site", "site": ["Se", "2e", 0.5533, 0.25, 0.8432]}, "method": {"name": "r²SCAN supercell at one k-point, searched from several starting structures in PBEsol, corrected for its size, and set against HSE06's band edges", "program": "VASP 6.6.1, with our DFT code for the band edges and the permittivity, and pydefect 0.10.1 for the correction", "known_error": "Twenty-four acceptors' levels were 0.26 eV from measured ones on average, and mostly too deep; formation energies were 0.5 eV off for Schottky and Frenkel pairs, nearly all in halides, and a like calculation of neutral oxygen vacancies was 0.8 eV off."}, "notes": ["Charges from +1 to −1 were calculated, in a supercell of 48 atoms whose images lie 10.4 Å apart. There, at one mean-value k-point, away from Γ, VASP relaxed twelve defect structures with PBEsol, and then, with r²SCAN, the best at each charge that the defect held. A relaxation stops, often at its first step in the second functional, once it is predicted to gain under 4 meV more in the first or 8 meV in the second, and that gain is counted. One that runs out of steps may have up to 50 meV left. The size correction (after Kumagai and Oba) uses a static permittivity of 12.4 to 18.1 by axis. Of three sites it is on the one that is lowest at a charge of −1, by 0.37 and 1.11 eV in PBEsol. Its other charges were started only there, and on another site its levels may differ.", "N₂ is taken as no richer than at 1000 K and 1 bar, and all else is at 0 K.", "Only the nearest neighbours are listed, so longer bonds may be left out.", "The remaining notes are on the crystal's structure and ground state.", "r²SCAN puts Cu's and Ag's filled d levels too high, so such a compound's gap is typically 0.6 to 1.1 eV too narrow, and can close."], "caution": "Some of these results are doubtful; see the notes after them.", "values": {"host_band_gap_eV": 1.3, "stable_charges": [0, -1], "further_charges_may_be_stable": true, "transition_levels": [{"charges": "0/-1", "above_valence_band_eV": null, "below_conduction_band_eV": null}], "formation_energy_with_fermi_level_at_valence_band_top_eV": {"0": null, "-1": 2.71}, "formation_energy_with_fermi_level_in_mid_gap_eV": 2.06, "growth_for_these_energies": {"favours_the_defect": "most", "chemical_potentials_from_elements_at_0_K_eV": {"N": -1.03, "Se": -0.75}, "in_equilibrium_with": ["elemental Cu", "N₂ gas at 1000 K and 1 bar", "solid SrSe from the Materials Project", "solid SrSc₂Se₄ (structure by analogy)"]}}, "structure": {"cell": {"a": 8.25, "b": 3.975, "c": 8.936, "beta": 105.5}, "sites": [["Sr", "2e", 0.1986, 0.25, 0.2465], ["Cu", "2e", 0.0796, 0.25, 0.5853], ["Sc", "2e", 0.676, 0.25, 0.1618], ["Se", "2e", 0.1067, 0.25, 0.8649], ["Se", "2e", 0.5533, 0.25, 0.8432], ["Se", "2e", 0.7656, 0.25, 0.4726]], "relaxed_in": "r²SCAN", "starting_structure": "a calculated one from the Open Quantum Materials Database"}, "ground_state": {"method": "r²SCAN", "program": "our DFT code", "energy_above_hull_meV_per_atom": 6, "magnetic_order": "none"}, "notes_on_the_results": {"notes": ["Aligned by the mean electrostatic potential, HSE06's valence-band top lies 0.47 eV below r²SCAN's, and its conduction-band bottom 0.18 eV above r²SCAN's, whose gap is 0.65 eV with the supercell's settings. Unless it is said below, a deep level stays put while those edges move, so its depth changes by that edge's shift.", "The level (0/−1) isn't settled: at a charge of 0, the search for a trapped hole found only one that has at most a quarter of its orbital on any one atom, and whose depth this method can't give. It isn't known whether the defect can turn positive.", "At a charge of −1, it has 3 Sc at 2.06 Å, where Se had 3 Sc at 2.74 Å and 2 Sr at 3.11 Å (of which 2 Sr are now 3.56 Å away), and lies 0.6 Å off the site.", "These further numbers aren't settled. At a charge of 0 the search for a trapped hole found one that is bound by 0.13 eV, but only 19% of it lies on its leading atom. The distortion that traps the hole costs 0.24 eV, so that its light would peak at 0.93 eV.", "These numbers aren't settled, and are only for information. With the Fermi level at the valence-band top, the formation energy came out at 2.67 eV or less at a charge of 0. A bound isn't a run's energy, but that of the next charge with a weakly bound carrier added.", "With the Fermi level at the valence-band top, the formation energy is 4.02 eV at a charge of +1. By these runs that charge is never stable, and in a larger cell the defect may not keep it.", "The remaining notes are on the crystal's structure and ground state.", "The crystal lies 6 meV per atom above another structure of this formula, one from OQMD in space group Cmcm."]}, "run_times": {"this_property": ["Our DFT code, r²SCAN single point (12 atoms, 36 k-points): 12 s on 4 vCPUs (AMD EPYC).", "Our DFT code, HSE06 single point with band energies (12 atoms, 48 k-points, bands at 1 k-point): 1.7 min on 16 vCPUs (AMD EPYC).", "Our DFT code, r²SCAN single point with band energies (12 atoms, 72 k-points, bands at 4 k-points): 20 s on 4 vCPUs (AMD EPYC).", "Our DFT code, r²SCAN DFPT Γ-point phonons, permittivity and Born charges with their ground state (12 atoms, 144 k-points, further k-points of its own for the field's response): 2.5 min on 16 vCPUs (AMD EPYC).", "pydefect, finite-size charge corrections, 15 runs: 2 to 3 s each on 4 vCPUs (AMD EPYC), summing to 41 s.", "Its runs, timed or not, include those on the perfect crystal, and any on an element, but not those behind its hull of competing phases."]}}